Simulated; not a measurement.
{"formula": "IrPtGe2", "space_group": "Pmc2_1", "property": "electric field gradients and quadrupole couplings", "method": {"name": "r²SCAN", "program": "dft", "known_error": "These runs use's own PAW data, which differ from the ground state's."}, "notes": ["The gradients are for atoms at rest. Vzz is the tensor's principal value of largest size. A coupling is the size of eQVzz/h, for the isotope's tabulated quadrupole moment Q (Stone, IAEA, INDC(NDS)-0833, 2021). A site's number counts its element's sites in the structure's order.", "Spin–orbit coupling is left out, which can move the gradients at and beside Ir and Pt. In our tests it moved some heavy elements' by next to nothing, and Bi's in Bi₂Se₃ by over half.", "We haven't compared a gradient at Pt with measurement, so the known error doesn't cover it."], "caution": "Some of these results are doubtful; see the notes after them.", "structure": {"cell": {"a": 3.682, "b": 6.225, "c": 5.566}, "sites": [["Ir", "2a", 0, 0.0463, 0], ["Pt", "2b", 0.5, 0.4464, 0.008], ["Ge", "2a", 0, 0.3267, 0.6867], ["Ge", "2b", 0.5, 0.1555, 0.3098]], "relaxed_in": "r²SCAN", "starting_structure": "a calculated one from the Open Quantum Materials Database"}, "values": {"sites": {"Ir": {"Vzz_1e21_V_per_m2": 13.2, "asymmetry": 0.55, "Vzz_axis": "along a", "isotope": "191Ir", "quadrupole_coupling_size_MHz": 261, "highest_NQR_line_MHz": 137}, "Pt": {"Vzz_1e21_V_per_m2": 12.8, "asymmetry": 0.15}, "Ge1": {"Vzz_1e21_V_per_m2": -8.71, "asymmetry": 0.04, "isotope": "73Ge", "quadrupole_coupling_size_MHz": 41.3, "highest_NQR_line_MHz": 6.88}, "Ge2": {"Vzz_1e21_V_per_m2": 11.9, "asymmetry": 0.31, "isotope": "73Ge", "quadrupole_coupling_size_MHz": 56.4, "highest_NQR_line_MHz": 9.33}}}, "ground_state": {"method": "r²SCAN", "program": "dft", "energy_above_hull_meV_per_atom": 0, "magnetic_order": "none"}, "notes_on_the_results": {"notes": ["By Löwdin's projections in the DFT code, Ir's d orbitals hold 8.10 electrons, and dxy + dx²−y² − (dxz + dyz)/2 − dz² is −0.09, with z along the axis of Vzz. These counts move charge from anions to cations, so they compare only between sites with like neighbours, and to about 0.03 electron. A positive imbalance makes Vzz more positive, but uneven p orbitals, which aren't counted, often outweigh it.", "The gradient at Pt is what is left of large parts that cancel.", "The gradient at Ir is less sure than the known error says.", "At Pt, Ge1 and Ge2, a coarser mesh of k-points may change the gradient by up to a quarter, or by 0.04 × 10²¹ V/m² where it is small."]}, "run_times": {"this_property": ["r²SCAN single point with electric field gradients (8 atoms, 3,080 k-points): 79 s on 4 vCPUs (Intel Xeon).", "r²SCAN single point with electric field gradients on a coarser k-mesh as a check (8 atoms, 1,344 k-points): 1.9 min on 4 vCPUs (Intel Xeon).", "r²SCAN single point (8 atoms, 700 k-points): 49 s on 4 vCPUs (AMD EPYC).", "Together these used 16 vCPU-minutes."]}}